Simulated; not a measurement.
{"formula": "Zr6RuRh5", "space_group": "Cmmm", "property": "optical response and colour of a metal", "method": {"name": "r²SCAN", "program": "dft", "known_error": "In our tests on 21 metals, its reflectance near 633 nm missed the measured one by 4 percentage points in the median, but by 19 to 28 in copper, TiN and AuAl₂, and in an earlier test by 38 in VN."}, "notes": ["The spectrum is that of independent particles, without local fields or spin–orbit coupling. The free electrons' damping isn't calculated, but taken as 0.1 eV. The transitions between bands are smeared by 0.1 eV, and their lifetimes, which would smooth peaks and dips, are left out.", "A reflectance is a flat surface's at normal incidence, and the colour is that of its mirror reflection in daylight. They and ε are means over polarisations. The film is free-standing and has that mean ε, and the sunlight is AM1.5G. The sphere is far smaller than the wavelength, and a value for a range is a mean over photon energy. The dip is the lowest clear local minimum from 390 to 750 nm, and its place is only rough.", "The lowest plasmon is taken as the first energy at which ε₁ rises through zero with an ε₂ under 2, or under 5 if that zero is sharp. The strongest peak of energy loss can lie far higher. Over 8 eV ε₁ often grazes zero, so the plasmon can be many eV wide, and another zero could have counted. Its energy hasn't been tested against measurement."], "structure": {"cell": {"a": 4.67, "b": 14.08, "c": 6.425}, "sites": [["Zr", "4k", 0, 0, 0.2502], ["Zr", "8n", 0, 0.3332, 0.2489], ["Ru", "2b", 0.5, 0, 0], ["Rh", "2c", 0.5, 0, 0.5], ["Rh", "4i", 0, 0.1604, 0], ["Rh", "4j", 0, 0.1661, 0.5]], "relaxed_in": "r²SCAN", "starting_structure": "a calculated one from the Alexandria database"}, "values": {"unscreened_plasma_energy_of_free_electrons_eV": 5.17, "least_unscreened_plasma_energy_over_polarisations_eV": 4.88, "polarisation_of_plasmon_and_onset": "along a", "lowest_plasmon_eV": 11.44, "interband_onset_eV": null, "reflectance_percent": {"450 nm": 39, "550 nm": 40, "633 nm": 48, "650 nm": 49}, "permittivity_at_633_nm": {"ε1": -1.6, "ε2": 12}, "dip_in_reflectance": {"wavelength_nm": 490, "reflectance_percent": 37}, "interband_ε2": {"0.5 eV": 65, "0.75 eV": 31, "1 eV": 22, "1.25 eV": 19, "1.5 eV": 14, "2 eV": 12, "3 eV": 13, "5 eV": 13}, "plasmonic_quality_−ε1/ε2_at_633_nm": 0.13, "colour_CIELAB": {"L*": 71, "a*": 6, "b*": 3, "C*": 7}, "sunlight_absorbed_by_an_opaque_piece_percent": 40, "daylight_through_a_10_nm_film_percent": 38, "width_of_hyperbolic_range_eV": 0.0, "absorption_of_a_small_sphere_in_water_um2_per_um3": {"400 to 700 nm": 16, "700 to 1350 nm": 6.6}, "mean_interband_ε2_from_800_to_2500_nm": 26}, "ground_state": {"method": "r²SCAN", "program": "dft", "energy_above_hull_meV_per_atom": 69, "magnetic_order": "none"}, "notes_on_the_results": {"notes": ["The free electrons' plasma energy is 5.17 eV (5.5 along a, 5.1 along b and 4.9 along c). The plasmon is given for light polarised along a, where the crystal conducts best. That polarisation's ε₁ first rises through zero at 2.12 eV, but with an ε₂ of 10 that is too damped to count as a plasmon. The lowest zero that is sharp, or has little loss, is the plasmon at 11.44 eV.", "Up to 8 eV, the mean ε₂ of the transitions between bands has a local peak of 22 at 3.9 eV. For light polarised along a, the ε₂ of the transitions between bands is already over 1 at 0.3 eV, the lowest energy that is looked at, so no onset is given. A clear window, in which it stays under 1 just above the plasmon, is looked for only where the plasmon lies under 5 eV.", "At 633 nm, depending on the polarisation, it reflects 48% along a, 47% along b and 49% along c, a contrast of 2 points.", "Between 0.5 and 5 eV, a small sphere of it in water absorbs with its most prominent peak at 2.20 eV, where its cross-section for each volume is 19 μm² per μm³ and ε is 0.96 + 10i for the polarisation that absorbs most. By 5 eV that cross-section has risen further, to 42. The sphere's plasmon needs ε₁ near −3.5 and a small ε₂.", "From 4.05 eV to 4.19 eV, ε₁ is negative for one polarisation and positive for another. But to count as hyperbolic it has to be larger in size than ε₂ in both, and no such range is 0.05 eV wide. Within that stretch it comes nearest at 4.10 eV, where ε is −0.12 + 20i along a, 0.76 + 19i along b and −0.92 + 20i along c."]}, "run_times": {"this_property": ["r²SCAN single point with independent-particle optics (12 atoms, 270 k-points, 135-point k-mesh for the optics, 212 bands, k·p interpolation between the k-points): 5.4 min on 4 vCPUs (Intel Xeon)."]}}